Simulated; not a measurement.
{"formula": "RbLiZrS3", "space_group": "P2_1/m", "property": "relaxed structure and formation energy", "method": {"name": "r²SCAN", "program": "dft", "known_error": "On compounds other than oxides and halides in our tests, it missed measured formation enthalpies by 0.06 eV per atom and volumes by 1.6% on average. Its competing phases and elements may have used any of our builds. Put on one zero, their energies agreed within 0.13 meV per atom in nine of ten, but about one magnetic run in fifty ended in another state."}, "notes": ["A learned potential took the relaxation's first steps, and DFT finished it. No distortion of lower symmetry was looked for, except any that an order of spins or orbitals brings, so the crystal may be unstable against one.", "The hull is built from a list of measured and predicted phases of these elements, in the same method. Most of those were relaxed by a learned potential and then loosely by DFT, which in a few left the potential's cell as it was.", "In our tests the cohesive energies of 22 transition metals missed by 0.4 eV per atom on average, and a compound carries its elements' errors in proportion.", "A label such as S1 counts that element's sites, in the structure's order.", "The gap in r²SCAN is typically 20 to 30% too narrow, by our tests."], "values": {"formation_energy_eV_per_atom": -1.731, "energy_above_hull_meV_per_atom": 2, "cohesive_energy_eV_per_atom": 4.54, "band_gap_eV": 1.88, "gap_is_direct": false, "least_direct_gap_eV": 1.92, "density_g_per_cm3": 3.16, "volume_Å3_per_atom": 24.49, "magnetic_order": "none", "dimensions_of_bonding": 3, "is_polar": false, "nearest_neighbours_Å": {"Li–S": 2.36, "Zr–S": 2.47, "Rb–S": 3.35}, "neighbours": {"Rb": "7 S at 3.35 to 3.51 Å", "Li": "4 S (2 at 2.36, 1 at 2.37 and 1 at 2.44 Å) [LiS₄ tetrahedron, angles 103 to 117°]", "Zr": "6 S at 2.47 to 2.66 Å [ZrS₆ octahedron, angles 84 to 96°]", "S1": "1 Li at 2.37 Å, 2 Zr at 2.58 Å and 3 Rb (1 at 3.41 and 2 at 3.51 Å)", "S2": "3 Zr (2 at 2.63 and 1 at 2.66 Å) and 2 Rb at 3.35 Å", "S3": "3 Li (2 at 2.36 and 1 at 2.44 Å), 1 Zr at 2.47 Å and 2 Rb at 3.42 Å"}, "shortest_distances_of_other_pairs_Å": {"Li–Li": 2.69, "Li–Zr": 3.17, "Rb–Li": 3.81, "Rb–Rb": 3.85, "Zr–Zr": 3.85}, "lowest_mixture_of_other_formulas": [{"formula": "Li2ZrS3", "space_group": "C2/m", "share_of_atoms": 0.5, "formation_energy_eV_per_atom": -1.732, "structure_is_by_analogy": true}, {"formula": "Rb2ZrS3", "space_group": "C2/c", "share_of_atoms": 0.5, "formation_energy_eV_per_atom": -1.733, "structure_is_from": "Alexandria"}], "energy_above_that_mixture_meV_per_atom": 2}, "structure": {"cell": {"a": 8.78, "b": 3.849, "c": 9.28, "beta": 110.45}, "sites": [["Rb", "2e", 0.2185, 0.25, 0.2573], ["Li", "2e", 0.076, 0.25, 0.6009], ["Zr", "2e", 0.6778, 0.25, 0.1565], ["S", "2e", 0.1376, 0.25, 0.8705], ["S", "2e", 0.5289, 0.25, 0.8523], ["S", "2e", 0.7889, 0.25, 0.441]], "relaxed_in": "r²SCAN", "before_relaxation": {"source": "a calculated one from the Alexandria database", "space_group": "P2_1/m", "cell": {"a": 8.862, "b": 3.866, "c": 9.354, "beta": 110.88}, "sites": [["Rb", "2e", 0.2193, 0.25, 0.2572], ["Li", "2e", 0.0766, 0.25, 0.6012], ["Zr", "2e", 0.6772, 0.25, 0.157], ["S", "2e", 0.139, 0.25, 0.8702], ["S", "2e", 0.5286, 0.25, 0.8522], ["S", "2e", 0.7887, 0.25, 0.4416]]}}, "notes_on_the_results": {"notes": ["Through its 4 S, Li shares edges with 2 Li and 2 Zr, and corners with 2 Li (Li–S–Li 109°) and 1 Zr. Through its 6 S, Zr shares edges with 2 Li and 4 Zr, and a corner with 1 Li. That count leaves out Rb.", "The formation energy is relative to bcc Rb, bcc Li, ω-Zr (lower in r²SCAN than its usual form) and orthorhombic S₈.", "Another structure of this formula, one from OQMD in space group Cmcm, lies 2 meV per atom below the crystal, which counts as a tie, and its volume is about 5% smaller.", "No moments survive from a start with parallel spins.", "The band gap is indirect, from a point near k = (0.5, 0.1, −0.5) to the zone-boundary point k = (0, 0, 0.5). The least direct gap lies at Γ. Here k is in the reciprocal axes of the conventional cell."]}, "run_times": {"relaxation_and_ground_state": ["The learned potential PET-MAD, first guess at the structure, which DFT may not use (12 atoms): 12 s on 4 vCPUs (AMD EPYC).", "r²SCAN single point, 2 runs (12 atoms): 15 s (36 k-points, spin-polarised) and 18 s (120 k-points) on 4 vCPUs (Intel Xeon).", "r²SCAN relaxation (12 atoms, 36 k-points, 6 steps): 14 s on 4 vCPUs (Intel Xeon).", "r²SCAN single point with band energies (12 atoms, 36 k-points, bands at 86 k-points): 10 s on 16 vCPUs (Intel Xeon).", "r²SCAN single point with band energies, 3 runs (12 atoms, 36 k-points): from 10 s (bands at 9 k-points) to 16 s (bands at 25 k-points) on 4 vCPUs (Intel Xeon), summing to 38 s.", "Together these used 9.1 vCPU-minutes."]}}